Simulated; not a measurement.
{"formula": "Ca3Rh2Pd2As4", "space_group": "P-3m1", "property": "optical response and colour of a metal", "method": {"name": "r²SCAN", "program": "dft", "known_error": "In our tests on 21 metals, its reflectance near 633 nm missed the measured one by 4 percentage points in the median, but by 19 to 28 in copper, TiN and AuAl₂, and in an earlier test by 38 in VN."}, "notes": ["The spectrum is that of independent particles, without local fields or spin–orbit coupling. The free electrons' damping isn't calculated, but taken as 0.1 eV. The transitions between bands are smeared by 0.1 eV, and their lifetimes, which would smooth peaks and dips, are left out.", "A reflectance is a flat surface's at normal incidence, and the colour is that of its mirror reflection in daylight. They and ε are means over polarisations. The film is free-standing and has that mean ε, and the sunlight is AM1.5G. The sphere is far smaller than the wavelength, and a value for a range is a mean over photon energy. The dip is the lowest clear local minimum from 390 to 750 nm, and its place is only rough.", "The lowest plasmon is taken as the first energy at which ε₁ rises through zero with an ε₂ under 2, or under 5 if that zero is sharp. The strongest peak of energy loss can lie far higher. Over 8 eV ε₁ often grazes zero, so the plasmon can be many eV wide, and another zero could have counted. Its energy hasn't been tested against measurement."], "structure": {"cell": {"a": 4.163, "c": 15.082}, "sites": [["Ca", "1a", 0, 0, 0], ["Ca", "2c", 0, 0, 0.2736], ["Rh", "2d", "1/3", "2/3", 0.4394], ["Pd", "2d", "1/3", "2/3", 0.8605], ["As", "2d", "1/3", "2/3", 0.1387], ["As", "2d", "1/3", "2/3", 0.598]], "relaxed_in": "r²SCAN", "starting_structure": "a calculated one from the Alexandria database"}, "values": {"unscreened_plasma_energy_of_free_electrons_eV": 4.57, "least_unscreened_plasma_energy_over_polarisations_eV": 0.66, "polarisation_of_plasmon_and_onset": "across c", "lowest_plasmon_eV": 14.99, "interband_onset_eV": null, "reflectance_percent": {"450 nm": 45, "550 nm": 49, "633 nm": 45, "650 nm": 45}, "permittivity_at_633_nm": {"ε1": 0.11, "ε2": 11}, "dip_in_reflectance": {"wavelength_nm": 700, "reflectance_percent": 40}, "interband_ε2": {"0.5 eV": 19, "0.75 eV": 33, "1 eV": 24, "1.25 eV": 10, "1.5 eV": 7.5, "2 eV": 10, "3 eV": 8.6, "5 eV": 6.4}, "colour_CIELAB": {"L*": 74, "a*": -2, "b*": 2, "C*": 3}, "sunlight_absorbed_by_an_opaque_piece_percent": 47, "daylight_through_a_10_nm_film_percent": 40, "width_of_hyperbolic_range_eV": 0.08, "absorption_of_a_small_sphere_in_water_um2_per_um3": {"400 to 700 nm": 24, "700 to 1350 nm": 8.7}, "mean_interband_ε2_from_800_to_2500_nm": 20}, "ground_state": {"method": "r²SCAN", "program": "dft", "energy_above_hull_meV_per_atom": 36, "magnetic_order": "none"}, "notes_on_the_results": {"notes": ["The free electrons' plasma energy is 4.57 eV (5.6 across c and 0.7 along c). The plasmon is given for light polarised across c, where the crystal conducts best. That polarisation's ε₁ first rises through zero at 3.73 eV, but with an ε₂ of 4.1 that is too damped to count as a plasmon. With such a loss a zero counts only if its width is under a fifth of its energy, and this one's width is 1.37 eV. The lowest zero that is sharp, or has little loss, is the plasmon at 14.99 eV. By axis, the lowest plasmons are: none under 8 eV (a zero at 3.73 eV is too damped) across c and 7.38 eV (a zero at 0.37 eV is too damped) along c.", "Up to 8 eV, the mean ε₂ of the transitions between bands has local peaks of 32 at 0.8 eV, 11 at 2.1 eV and 6.8 at 5.2 eV. For light polarised across c, the ε₂ of the transitions between bands is already over 1 at 0.3 eV, the lowest energy that is looked at, so no onset is given. A clear window, in which it stays under 1 just above the plasmon, is looked for only where the plasmon lies under 5 eV.", "At 633 nm, by axis, ε is −3.7 + 13i across c and 7.7 + 5.6i along c. Depending on the polarisation, it reflects 53% across c and 28% along c, a contrast of 25 points.", "Between 0.5 and 5 eV, a small sphere of it in water absorbs with its most prominent peak at 3.64 eV, where its cross-section for each volume is 50 μm² per μm³ and ε is −0.66 + 4.3i for the polarisation that absorbs most. The sphere's plasmon needs ε₁ near −3.5 and a small ε₂.", "From 1.40 eV to 1.48 eV the crystal is hyperbolic: ε₁ is negative for one polarisation and positive for another, and in both larger in size than ε₂. The loss matters least at 1.44 eV, where ε is −11 + 9.9i across c and 5.2 + 4.4i along c. Its lower end is set by the positive ε₁, and just beyond it ε is 4.1 + 4.2i along c. Its upper end is set by the negative ε₁, and just beyond it ε is −9.4 + 9.7i across c."]}, "run_times": {"this_property": ["r²SCAN single point with independent-particle optics (11 atoms, 324 k-points, 182 bands, k·p interpolation between the k-points): 1.9 min on 4 vCPUs (AMD EPYC)."]}}